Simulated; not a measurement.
{"property": "capture of carriers at a defect's level", "host": "α-Al₂O₃", "formula": "Al2O3", "space_group": "R-3c", "defect": "N on a site of O next to Zr on a site of Al", "symbol": "N_O–Zr_Al", "level": "(+3/+2)", "series": ["Capture at the levels of N_O–Zr_Al in α-Al₂O₃", "Capture at the (+3/+2) level of N_O in α-Al₂O₃, alone and with a neighbouring defect", "Capture at the (+3/+2) level of Zr_Al in α-Al₂O₃, alone and with a neighbouring defect"], "method": "Every value is calculated by DFT, and not measured, in our plane-wave PAW DFT code. Each is under its method's name: the screened hybrid HSE06; DD-r²SCAN, which is r²SCAN with a share of 1/ε∞ = 0.322 of unscreened exact exchange; the middle-range hybrid HISS; or plain r²SCAN, whose gap is too narrow. The cell has 190 sites, on r²SCAN's lattice, with one mean-value k-point and smooth cutoffs centred on 510 eV (HSE06 and HISS) and 540 eV (DD-r²SCAN and r²SCAN). Each charge's start came from a search of many sites, shapes and spins in r²SCAN and HSE06, on an earlier build. HSE06 relaxed those starts. To find two states that a downhill path joins, one charge's structure is then given the other charge and relaxed. Each method relaxed both states at those spins, and followed each along the line through the minima, with closed shells kept unpolarised. Lower electronic states were searched for at both minima's structures, and not at the other points. The points take a looser SCF tolerance than the default, which moved a test's energy by under 0.2 meV. Where the carrier leaves its orbital on the defect, the difference of the two curves is extended as a straight line. Levels have Kumagai and Oba's correction (Phys. Rev. B 89, 195205), and count from that method's own band edges. The ions beyond the cell are added, as a second vibration that a point charge displaces, to the relaxation energies, Huang–Rhys factors, light, barriers and cross-sections. Cross-sections follow Alkauskas, Yan and Van de Walle (Phys. Rev. B 90, 075202), on each method's anharmonic curves. All take HSE06's electron–phonon coupling with the bands within 26 meV of the edge, uncorrected for the cell's charge, and a point charge's Sommerfeld factor at HSE06's harmonic mean mass. That analysis is by our own code. There is no spin–orbit coupling, dispersion term, vibrational entropy or narrowing of the gap by vibrations.", "lab_check": {"result": "This kind missed most of the marks that were set before it was compared with measurements. Only its levels passed. The figures are HSE06's, mostly for Si, Ge and GaN, and no gate oxide or silicon nitride was checked.", "levels": "Passed in HSE06 and DD-r²SCAN, and missed in the other two. 55 of 57 were found, and missed by 0.13 eV on average (10% of the gap), and by up to 0.67. DD-r²SCAN's missed by 0.13, HISS's by 0.18 and r²SCAN's by 0.28. Differences within a host missed by 0.14 eV, which is 90% of their mean size, though those over 0.2 eV had the right sign in 93% of pairs. The only three in oxides (Ga₂O₃ and ZnO) were all about 0.4 eV too shallow (34 to 71% of their depth). HSE06's gaps of GaN and AlN are 8% too narrow, and the other hybrids' 5 to 16% too wide. Oxides' gaps may be further off.", "relaxation_energies": "Missed. 20 were too large by 0.17 eV on average (53% of the measured mean), as an offset and not a factor, and the other hybrids' were larger still. In GaN about 0.07 eV of that comes from how the measured ones are defined. Changes within a host were good to 28%, and those over 0.1 eV had the right sign in 96% of pairs. Ten phonon energies were 37% too low, largely as they leave out the ions beyond the cell.", "light": "Missed. All 16 energies were too low, by 0.45 eV on average (17%; DD-r²SCAN's missed by 12% and HISS's by 11%) and by up to 1.3 in ZnO, though changes over 0.2 eV within a host all had the right sign. Ten widths in GaN were within 11% on average, but their order was unreliable.", "cross_sections": "Missed badly. 30 of 44 got a value. The 16 that release under three times their relaxation energy were off by a median factor of 10, and by up to 10⁵. The other 14 were off by a median factor of about 6,000, and by up to 10¹⁰ or more, nearly all too low, as were all 7 at attractive centres.", "barriers": "Missed. The cross-sections' own had a value for only 11, which missed by 0.02 eV on average, or as much as their size. Of the 16 classical barriers on the curves, 8 were under 0.1 eV, and the rest were 0.12 to 2.3 eV. So a high barrier or a small cross-section here doesn't show that the real capture is slow."}, "known_error": "A random sample, of 69 levels of 25 defects, was repeated in HSE06 in a cell about twice as large, at one k-point. In gaps over 2 eV the levels moved by 0.3% of the gap on average, the relaxation energies by 1.5% of their mean and the barriers by 5% of theirs. In narrower gaps those were 1.3%, 7% and 27%, the last mostly in a few cases. Cross-sections typically moved under twofold, but at worst by over 10⁵ (in Ge). By the later, fuller set of those repeats, about one in nine distances between the minima, and one in seven Huang–Rhys factors, moved by 10% or more. Searching 26 crossings in all coordinates changed their barriers by about 20% of their mean, and lowered 5 by over 0.1 eV. In a small cell, VASP's HSE06 repeated 172 sums of the two relaxation energies to 0.3% of their mean in the wider gaps, and to 0.5% in the narrower. In one more it ended in another electronic state, and was 55% higher. A barrier that rests on an extended curve is rough. Searching 61 defects again, with three times the random moves, found a lower state at 7 of their 183 stable charges (4%).", "definitions": "Q is the mass-weighted distance along the straight line from the higher charge's minimum (x = 0) to the lower's (x = 1). A charge's relaxation energy is its energy at the other's structure above its own minimum. Its phonon energy is from the cell's curvature along Q about that minimum, and its Huang–Rhys factor counts the phonons in its relaxation. A barrier on the curves is the least classical energy at which the two states meet, with the carrier at its band's edge. Tunnelling or a crossing off the line can make a real activation energy far lower, and a repulsive centre's field adds to it. Marcus's is (released − λ)²/4λ, for the mean relaxation energy λ, where the two are within twofold. A capture is inverted if it releases more than the final charge's relaxation energy. Light's energies are vertical ones, between the level and that band's edge. They're given where they lie in the gap and both charges keep the carrier on the defect, and don't show that it glows. A width is at half height, for a Gaussian. It takes one vibration along the line for all those in the cell, and so is narrower than they would give wherever soft and stiff ones both take part. A cross-section is for direct capture by many phonons alone, into one final structure, and is the coefficient over √(3kT/m), with the density-of-states mass. It leaves out capture through excited or hydrogen-like states, other vibrations, Auger capture and light, so a real one can be far larger. The carrier is taken to be in its band, though many oxides trap holes by themselves. A host's atom between the sites, with an empty site beside it, has sometimes just swung aside by about 1 Å, with its bonds whole. A small v is a vacancy.", "notes_with_values_in_HSE06_unless_they_name_another_method": ["Some of these results are doubtful; see the notes after them."], "band_gap_eV": {"HSE06": 8.11, "DD-r²SCAN": 10.15, "HISS": 9.45, "r²SCAN": 7.15}, "level_above_valence_band_eV": {"HSE06": 0.47, "DD-r²SCAN": 1.54, "HISS": 1.05, "r²SCAN": -0.27}, "distance_between_the_minima_u½Å": {"HSE06": 1.95, "DD-r²SCAN": 2.0, "HISS": 1.97, "r²SCAN": 1.84}, "longest_move_of_an_atom_Å": {"HSE06": 0.2, "DD-r²SCAN": 0.2, "HISS": 0.19, "r²SCAN": 0.2}, "part_of_each_relaxation_energy_from_ions_beyond_the_cell_eV": 0.39, "states": [{"charge": 3, "net_spin_μB": 1, "structure_in_HSE06": "One N lies 0.62 Å from a 4-fold site of O, with 1 O at 1.42 Å, 3 Al at 1.99 to 2.17 Å and 1 Zr at 2.60 Å. One Zr lies on a 6-fold site of Al, with 5 O at 1.91 to 2.18 Å and 1 N at 2.60 Å. Those two atoms are 2.60 Å apart. Of the host's other atoms, these have drawn apart: Al–O from 1.97 to 2.90 Å.", "relaxation_is_a_rough_one_from_an_extended_curve_in": "r²SCAN", "relaxation_energy_eV": {"HSE06": 1.4, "DD-r²SCAN": 1.69, "HISS": 1.69, "r²SCAN": 1.2}, "phonon_energy_meV": {"HSE06": 50, "DD-r²SCAN": 53, "HISS": 54, "r²SCAN": 47}, "Huang_Rhys_factor": {"HSE06": 24.0, "DD-r²SCAN": 28.0, "HISS": 28.0, "r²SCAN": 21.0}}, {"charge": 2, "net_spin_μB": 0, "structure_in_HSE06": "One N lies 0.44 Å from a 4-fold site of O, with 1 O at 1.56 Å, 3 Al at 1.96 to 2.02 Å and 1 Zr at 2.30 Å. One Zr lies on a 6-fold site of Al, with 5 O at 1.96 to 2.19 Å and 1 N at 2.30 Å. Those two atoms are 2.30 Å apart. Of the host's other atoms, these have drawn apart: Al–O from 1.97 to 2.90 Å.", "relaxation_energy_eV": {"HSE06": 1.71, "DD-r²SCAN": 1.86, "HISS": 1.85, "r²SCAN": 1.57}, "phonon_energy_meV": {"HSE06": 56, "DD-r²SCAN": 57, "HISS": 58, "r²SCAN": 55}, "Huang_Rhys_factor": {"HSE06": 27.0, "DD-r²SCAN": 29.0, "HISS": 29.0, "r²SCAN": 25.0}}], "electron_capture": {"reaction": "N_O–Zr_Al(+3) + e⁻ → N_O–Zr_Al(+2)", "centre": "attractive", "energy_released_eV": {"HSE06": 7.65, "DD-r²SCAN": 8.61, "HISS": 8.4, "r²SCAN": 7.42}, "barrier_on_the_curves_eV": {"HSE06": "over 2.5", "DD-r²SCAN": "over 2.5", "HISS": "over 2.5", "r²SCAN": "over 2.5"}, "Marcus's_barrier_eV": {"HSE06": "over 2.5", "DD-r²SCAN": "over 2.5", "HISS": "over 2.5", "r²SCAN": "over 2.5"}, "emitted_light_eV": {"HSE06": 5.93, "DD-r²SCAN": 6.75, "HISS": 6.54, "r²SCAN": 5.85}, "its_width_at_0_K_eV": {"HSE06": 0.8, "DD-r²SCAN": 0.83, "HISS": 0.83, "r²SCAN": 0.79}, "doubts_on_the_cross_section": "In HSE06 the capture releases over three times its relaxation energy, where one vibration gives far too little, and other routes usually take over. An attractive centre often captures much faster through its hydrogen-like states.", "direct_multiphonon_cross_section_at_300_K_cm²": {"HSE06": "under 1e-24", "DD-r²SCAN": "under 1e-24", "HISS": "under 1e-24", "r²SCAN": "under 1e-24"}, "in_HSE06": {"coupling_eV_per_u½Å": 0.027, "coupling_taken_at": "N_O–Zr_Al(+2)", "Sommerfeld_factor_at_300_K": 30.0}}, "hole_capture": {"reaction": "N_O–Zr_Al(+2) + h⁺ → N_O–Zr_Al(+3)", "centre": "repulsive", "energy_released_eV": {"HSE06": 0.47, "DD-r²SCAN": 1.54, "HISS": 1.05, "r²SCAN": -0.27}, "barrier_on_the_curves_eV": {"DD-r²SCAN": 0.0, "HISS": 0.07}, "Marcus's_barrier_eV": {"HSE06": 0.19, "DD-r²SCAN": 0.01, "HISS": 0.07, "r²SCAN": 0.49}, "absorbed_light_that_frees_the_carrier_eV": {"HSE06": 2.18, "DD-r²SCAN": 3.4, "HISS": 2.9, "r²SCAN": 1.3}, "doubts_on_the_cross_section": "A point charge overstates the repulsion of so heavy or weakly screened a carrier.", "direct_multiphonon_cross_section_at_300_K_cm²": {"HSE06": 3.3e-23, "DD-r²SCAN": 1.6e-20, "HISS": 2.1e-21, "r²SCAN": "under 1e-24"}, "its_range_among_the_hybrids_in_decades": 2.7, "in_HSE06": {"coupling_eV_per_u½Å": 0.019, "coupling_taken_at": "N_O–Zr_Al(+3)", "Sommerfeld_factor_at_300_K": 5.9e-06, "coefficient_at_300_K_cm³_per_s": 2.6e-16, "cross_section_cm²": {"150 K": "under 1e-24", "450 K": 6.1e-22}, "its_activation_energy_near_300_K_eV": 0.19}}, "agreement_between_methods": {"the_level_lies": {"in the gap's lower half": "HSE06, DD-r²SCAN and HISS", "outside the gap": "r²SCAN"}, "the_lower_barrier_on_the_curves_is": {"the hole's": "HSE06, DD-r²SCAN, HISS and r²SCAN"}, "the_electron's_capture_is": {"inverted": "HSE06, DD-r²SCAN, HISS and r²SCAN"}, "the_hole's_capture_is": {"not inverted": "HSE06, DD-r²SCAN, HISS and r²SCAN"}, "range_of_λ_among_the_hybrids_as_percent_of_its_mean": 13}, "atoms_in_HSE06": {"orbital_that_takes_the_carrier": "By Löwdin's projections at x = 0.5 and one k-point, which can make like atoms differ, it has 58% on N1 (mostly p), 8% on O7 (mostly p) and 6% on O1 (mostly p), and 1% on the half of the atoms that is furthest from the defect.", "bonds_and_near_distances_that_change_most_Å_from_+3_to_+2": ["N1–Zr1 2.602 → 2.299", "Al3–N1 2.167 → 2.022", "O1–N1 1.422 → 1.562", "Al2–N1 2.087 → 2.001", "Al3–O8 1.845 → 1.913", "O5–Al4 1.910 → 1.846"], "columns": "atom | place at x = 0, in Å from the defect's middle | move to x = 1, in Å | moments at x = 0 and 1, in μB | Bader charges likewise", "nearest_atoms": ["N1 | -0.25 -0.80 0.99 | -0.07 0.14 -0.12 | 0.61 0.00 | -0.79 -1.31", "Zr1 | 0.25 0.80 -0.99 | -0.02 -0.08 0.11 | 0.03 0.00 | 2.67 2.67", "O1 | 0.61 -0.72 2.12 | 0.00 0.00 0.00 | 0.09 0.00 | -1.06 -1.17", "O2 | 1.17 2.33 -1.68 | -0.01 -0.05 0.02 | 0.01 0.00 | -1.53 -1.57", "O3 | 1.02 -0.88 -1.63 | 0.01 0.01 -0.04 | 0.01 0.00 | -1.57 -1.58", "O4 | -1.63 0.84 -1.58 | 0.01 0.02 -0.02 | 0.00 0.00 | -1.58 -1.59", "Al1 | 0.27 -2.21 -0.33 | -0.04 0.04 0.04 | 0.01 0.00 | 2.58 2.57", "Al2 | 0.02 1.03 1.96 | 0.01 -0.03 -0.04 | 0.02 0.00 | 2.58 2.58", "O5 | 1.66 0.82 0.56 | 0.07 0.05 0.01 | 0.04 0.00 | -1.58 -1.61", "Al3 | -2.35 -0.61 1.51 | 0.10 -0.03 -0.03 | 0.02 0.00 | 2.58 2.58", "O6 | -0.61 2.04 0.58 | 0.00 0.06 0.01 | 0.01 0.00 | -1.65 -1.66", "O7 | -1.55 -1.89 2.74 | -0.02 -0.02 0.04 | 0.07 0.00 | -1.67 -1.72", "Al4 | 2.66 2.22 -0.28 | -0.01 0.01 -0.01 | 0.00 0.00 | 2.59 2.59", "O8 | -3.71 -0.58 2.76 | 0.02 -0.01 -0.02 | 0.00 0.00 | -1.73 -1.72"]}, "curves_in_HSE06": {"columns": "x | Q in u½Å | the cell's energy in eV above its own minimum, of N_O–Zr_Al(+3) | of N_O–Zr_Al(+2). Brackets mark a point that the curve leaves out, as one charge's electrons are changing their state there or before it, and a dash one that wasn't obtained.", "points": ["-1.46 | -2.85 | 2.600 | 7.490", "-1.08 | -2.10 | 1.403 | 5.423", "-0.71 | -1.39 | 0.605 | 3.737", "-0.35 | -0.69 | 0.146 | 2.371", "0.00 | 0.00 | 0.000 | 1.320", "0.25 | 0.49 | 0.071 | 0.753", "0.50 | 0.97 | 0.277 | 0.340", "0.75 | 1.46 | 0.602 | 0.087", "1.00 | 1.95 | 1.002 | 0.000", "1.32 | 2.57 | (1.345) | 0.148", "1.64 | 3.20 | – | 0.613", "1.96 | 3.81 | – | 1.416", "2.27 | 4.44 | – | 2.618"]}, "host_crystal": {"primitive_cell_Å": ["-4.7596 0.0000 0.0000", "2.3798 -4.1219 0.0000", "-2.3798 1.3740 4.3321"], "supercell_matrix": [[-2, -3, -1], [0, 2, -1], [3, 0, -1]], "nearest_image_Å": 12.7, "means_over_directions_in_r²SCAN": {"optical_permittivity": 3.1, "static_permittivity": 10.1, "mean_longitudinal_optical_phonon_meV": 108}, "masses_of_one_band_and_valley_in_HSE06": {"electron": {"density_of_states": 0.38, "harmonic_mean": 0.38}, "hole": {"density_of_states": 2.1, "harmonic_mean": 0.9}}}, "notes_on_the_results": {"notes_with_values_in_HSE06_unless_they_name_another_method": ["N_O–Zr_Al(+3) is never the lowest charge (a negative U), by at least 0.40 eV: +4 and +2 are equal at 0.87 eV from the valence band's edge.", "The search for starts, in HSE06 or r²SCAN, met a state a little under its own lowest N_O–Zr_Al(+2), at this charge or another, in which the host had rearranged further or another defect had formed. That state wasn't taken as a start.", "In the search for starts this pair at +3 and +2 lay above its separated parts at every Fermi level, so there it isn't bound, and would last only while they can't move.", "In r²SCAN the level lies outside the gap, so one of the two charges would give up its carrier to a band."]}, "run_times": ["HSE06 relaxation and search for lower electronic states in our DFT code, 3 runs (190 atoms): 20 to 25 s each on one H100.", "HSE06 in our DFT code: both charges' relaxations, the points of both curves, and the searches for lower electronic states (190 atoms): 137 s on one H100.", "HSE06 relaxation of the perfect supercell, and band edges in the primitive cell, in our DFT code (190 atoms): 22 s on one H200.", "HSE06 electron–phonon couplings with the band edges in our DFT code (190 atoms): 113 s on one H100.", "DD-r²SCAN in our DFT code: both charges' relaxations, the points of both curves, and the searches for lower electronic states (190 atoms): 193 s on one H100.", "DD-r²SCAN relaxation of the perfect supercell, and band edges in the primitive cell, in our DFT code (190 atoms): 14 s on one H200.", "HISS in our DFT code: both charges' relaxations, the points of both curves, and the searches for lower electronic states (190 atoms): 198 s on one H100.", "HISS relaxation of the perfect supercell, and band edges in the primitive cell, in our DFT code (190 atoms): 28 s on one H200.", "r²SCAN in our DFT code: both charges' relaxations, the points of both curves, and the searches for lower electronic states (190 atoms): 774 s on 32 vCPUs (AMD EPYC 9755).", "r²SCAN relaxation of the perfect supercell, and band edges in the primitive cell, in our DFT code (190 atoms): 12 s on 32 vCPUs (AMD EPYC)."]}